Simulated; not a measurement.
{"formula": "K3FeV2O8", "space_group": "P-3m1", "property": "orbital make-up of the electronic states", "method": {"name": "r²SCAN+U (U = 2.5 eV on Fe and 1 eV on V), with Löwdin's projections of the states", "program": "our DFT code", "known_error": "In our tests on eleven compounds of Cr to Ni, VASP's U, which acts on other orbitals than our DFT code's, gave the d states 1 to 9 points more of the valence edge, in one made the lowest empty state another band's, and moved the d states' centre up by up to 0.4 eV and the anion's p down by up to 0.6 in the five where those were compared, while another choice of orbitals often changes a share by 10 to 60% of itself."}, "notes": ["Our DFT code projects the states on free atoms' orbitals, made orthogonal by Löwdin's method, and our own script averages over energy, so counts and shares are approximate.", "A shell's centre is the mean energy of the middle 80% of its filled states, over all its element's atoms, and its marks are the means around their 10% and 90% points. Its count includes its share of the bonds, so a formally empty shell has one too.", "What a shell has below the lowest energy that is counted, as in the 2s bands of N, O and F, is left out, so its count can be short.", "Energies are from the valence-band top, and states are counted down to −12 eV, or −17 for K 3p. A shell may have gaps between its marks, so its centre is a mean and needn't be a level. Weight in a distant band can pull a mark far out, and the centre too.", "The U lowers the filled states of the shell that it acts on and raises the empty ones, so these figures depend on its size.", "The shares of the highest filled and the lowest empty state are means over any states that are degenerate with them. Those within 0.3 eV can differ, since a flatter band nearby can outweigh that state.", "The rest of the states lies in shells that aren't named, such as most elements' outer s, or in no orbital, as between the atoms. Most metals' empty p shells aren't projected on, so their neighbours' counts and shares take in part of that weight.", "The remaining notes are on the crystal's structure and ground state.", "In our tests on oxides, the gap in r²SCAN with a U missed measured ones by 0.5 eV on average, and was about as often too wide as too narrow.", "r²SCAN+U can choose the wrong magnetic order, or give one to a crystal that really has none."], "caution": "The crystal's structure or ground state is in some doubt; see the notes after the results.", "values": {"filled_shells": {"K 3p": {"electrons_per_atom": 6.0, "centre_eV": -11.31, "lower_mark_eV": -11.5, "upper_mark_eV": -11.2}, "Fe 3d": {"electrons_per_atom": 5.6, "centre_eV": -5.71, "lower_mark_eV": -6.6, "upper_mark_eV": -1.8}, "V 3d": {"electrons_per_atom": 3.0, "centre_eV": -2.91, "lower_mark_eV": -4.0, "upper_mark_eV": -1.9}, "O 2p": {"electrons_per_atom": 5.0, "centre_eV": -1.93, "lower_mark_eV": -3.9, "upper_mark_eV": -0.4}}, "shares_within_0.3_eV_of_the_valence_band_top_percent": {"O 2p": 97, "Fe 3d": 1, "V 3d": 1, "the rest": 1}, "shares_within_0.3_eV_of_the_conduction_band_bottom_percent": {"Fe 3d": 77, "V 3d": 17, "O 2p": 5, "the rest": 2}, "shares_of_the_highest_filled_state_percent": {"O 2p": 99, "the rest": 1}, "shares_of_the_lowest_empty_state_percent": {"Fe 3d": 72, "V 3d": 24, "O 2p": 2, "the rest": 2}, "other_spins_edge_below_the_valence_band_top_eV": 0.09, "other_spins_edge_above_the_conduction_band_bottom_eV": 1.61, "top_and_bottom_have_opposite_spins": false}, "structure": {"cell": {"a": 5.654, "c": 7.372}, "sites": [["K", "1a", 0, 0, 0], ["K", "2d", "1/3", "2/3", 0.3154], ["Fe", "1b", 0, 0, 0.5], ["V", "2d", "1/3", "2/3", 0.7437], ["O", "2d", "1/3", "2/3", 0.967], ["O", "6i", 0.1671, 0.8329, 0.662]], "relaxed_in": "r²SCAN+U (U = 2.5 eV on Fe and 1 eV on V)", "starting_structure": "a guess, made by putting other elements into another crystal's structure, and relaxing or resizing it with learned potentials"}, "ground_state": {"method": "r²SCAN+U", "program": "our DFT code", "energy_above_hull_meV_per_atom": 0, "magnetic_order": "ferromagnetic", "kind_of_order_is_decided_in_this_method": false}, "notes_on_the_results": {"notes": ["The highest energy at which K 3p holds most of the states is −11.14 eV, and the next band begins 4.50 eV above that.", "The remaining notes are on the crystal's structure and ground state.", "The magnetic order is undecided, since the lowest states are too close to rank with confidence.", "The gap depends on the order: in r²SCAN+U and on the same k-points, another state, with opposed spins and no net moment, has a gap that is 0.17 eV wider."]}, "run_times": {"this_property": ["Our DFT code, r²SCAN+U single point with density of states (14 atoms, 100 k-points, 1,152-point k-mesh for the density of states, spin-polarised): 56 s on 16 vCPUs (Intel Xeon)."]}}